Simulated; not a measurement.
{"formula": "Ba2AuInO4", "space_group": "P4/mmm", "property": "Seebeck coefficient against doping and temperature", "of": {"carriers": "electrons"}, "method": {"name": "Boltzmann equation at a constant relaxation time, on r²SCAN's bands with spin–orbit coupling", "program": "The DFT code and BoltzTraP2 26.3.1", "known_error": "In our only tests with gaps over 1 eV in r²SCAN, on three oxides and TiCoSb, whose gaps reach 2.2 eV, it fell short of all 14 measured coefficients, typically by a third. Our checks add no k-points between the lines that a note describes, so a value can occasionally be off by several times what they show, above all where many bands cross near an edge, as in a supercell."}, "notes": ["Each mass is that of one parabolic band with as many electrons and the same conductivity or Seebeck coefficient.", "The values without an axis are for grains of all orientations side by side.", "While one sign of carrier conducts, the coefficient depends on how the relaxation time changes with energy, and not on its length. The second set of values has scattering in proportion to the density of states, which in doped crystals missed measurements by more, nearly always falling short, and sometimes had the wrong sign.", "The highest power factor is sought among the dopings of 10¹⁷ to 10²¹ per cm³ that give the coefficient the carriers' own sign, and leave the Fermi level within 0.5 eV of the gap.", "Doping only moves the Fermi level in the static crystal's bands, which is crude at 10²¹ per cm³. Phonon drag and polarons are left out, and whether the crystal can be so doped or so heated isn't calculated.", "The remaining notes are on the crystal's structure and ground state.", "The gap of an oxide of Zn, Cd, In or tetravalent Sn in r²SCAN is often half the real one."], "structure": {"cell": {"a": 4.158, "c": 8.535}, "sites": [["Ba", "2g", 0, 0, 0.2753], ["Au", "1c", 0.5, 0.5, 0], ["In", "1d", 0.5, 0.5, 0.5], ["O", "2e", 0, 0.5, 0.5], ["O", "2h", 0.5, 0.5, 0.2343]], "relaxed_in": "r²SCAN", "starting_structure": "a calculated one, made by putting other elements into a structure from the Materials Project or the Crystallography Open Database and relaxing it with the learned potential PET-OMat"}, "values": {"net_doping_per_cm3": [1e+18, 1e+19, 1e+20, 1e+21], "seebeck_coefficient_microvolt_per_K": {"300 K": [-565, -368, -184, -52], "600 K": [-659, -461, -267, -96], "900 K": [-707, -509, -312, -128]}, "seebeck_coefficient_with_scattering_by_density_of_states_microvolt_per_K": {"300 K": [-509, -312, -133, -45], "600 K": [-609, -411, -222, -79], "900 K": [-667, -469, -275, -106]}, "seebeck_coefficient_by_axis_microvolt_per_K": {"a": {"300 K": [-568, -371, -187, -53], "600 K": [-662, -464, -270, -96], "900 K": [-709, -511, -314, -128]}, "c": {"300 K": [null, null, -166, null], "600 K": [-636, -438, -244, null], "900 K": [-690, -492, -297, -128]}}, "conductivity_over_relaxation_time_1e18_per_ohm_m_s": {"300 K": [0.038, 0.38, 3.8, 34], "600 K": [0.036, 0.36, 3.6, 33], "900 K": [0.035, 0.35, 3.4, 32]}, "conductivity_over_relaxation_time_by_axis_1e18_per_ohm_m_s": {"a": {"300 K": [0.049, 0.49, 4.8, 45], "600 K": [0.047, 0.47, 4.7, 45], "900 K": [0.046, 0.46, 4.5, 43]}, "c": {"300 K": [null, null, 1.7, null], "600 K": [0.015, 0.15, 1.4, null], "900 K": [0.013, 0.13, 1.2, 10]}}, "fermi_level_above_the_conduction_band_bottom_eV": {"300 K": [-0.1, -0.04, 0.03, 0.19], "600 K": [-0.27, -0.15, -0.02, 0.18], "900 K": [-0.45, -0.27, -0.08, 0.17]}, "conductivity_mass_in_electron_masses": {"300 K": [0.73, 0.73, 0.74, 0.83], "600 K": [0.78, 0.78, 0.79, 0.85], "900 K": [0.81, 0.81, 0.82, 0.87]}, "seebeck_mass_in_electron_masses": {"300 K": [1.7, 1.8, 1.8, 1.8], "600 K": [1.8, 1.8, 1.8, 1.7], "900 K": [1.7, 1.7, 1.7, 1.6]}, "highest_power_factor_over_relaxation_time_1e10_W_per_m_K2_s": {"300 K": 14, "600 K": 35, "900 K": 55}, "doping_at_that_power_factor_per_cm3": {"300 K": 2e+20, "600 K": 4e+20, "900 K": 7e+20}, "seebeck_coefficient_at_that_power_factor_microvolt_per_K": {"300 K": -126, "600 K": -151, "900 K": -159}, "gap_of_these_bands_eV": 2.07}, "ground_state": {"method": "r²SCAN", "program": "dft", "energy_above_hull_meV_per_atom": 0, "magnetic_order": "none"}, "notes_on_the_results": {"notes": ["The bands have a gap of 2.07 eV, against a gap of 2.06 eV without spin–orbit coupling.", "Within 0.3 eV of their bottom, the conduction bands have minima at X (2 valleys) and at Γ (one valley, 0.01 eV higher). Valleys with a barrier of under 15 meV between them count as one. Where two bands cross, the interpolation can make the crossing look like a valley.", "The sums count the calculated bands' states within 1.2 eV of the band edges, with BoltzTraP2's limit on the Fermi function's argument (fd._FD_XMAX) set to 60. For the second set, our script finds the mean squared velocity at each energy in bins of 0.005 meV, on up to eight randomly shifted k-meshes.", "BoltzTraP2 interpolated the bands from 522 k-points that symmetry leaves distinct, and misses further points near the edges by about 1 meV. The crystal's lattice planes lie up to 8.5 Å apart, so each k-point near a band edge was put on a line of 12 across the zone, at right angles to those planes. As a check, the sums were repeated with lines of half as many, and with a Fourier series that is smoother from one line to the next, each time with other random shifts. That changes the given tables of Seebeck coefficients and conductivities by 5% or less, with a coefficient's size taken as at least 86 μV/K and at most 500. Any that it changes by over 5%, or doesn't give, is null, as is an axis's coefficient wherever its conductivity is. So is any mass or power factor that rests on one, or itself changes by over 10%, or whose best doping isn't settled."]}, "run_times": {"this_property": ["r²SCAN+SOC single point with band energies, 3 runs (8 atoms, 64 k-points): from 10 s (bands at 40 k-points) to 18 s (bands at 134 k-points) on 16 vCPUs (AMD EPYC), summing to 42 s.", "r²SCAN+SOC single point with band energies, 2 runs (8 atoms, 64 k-points, bands at 140 k-points): 1.9 to 2.0 min each on 4 vCPUs (Intel Xeon).", "BoltzTraP2, band interpolation and Boltzmann transport, 3 runs (8 atoms, 6 bands): from 14 s (378 irreducible k-points) to 19 s (522 irreducible k-points) on 4 vCPUs (AMD EPYC), summing to 48 s.", "BoltzTraP2, band interpolation and search for valleys (8 atoms, 6 bands, 248 irreducible k-points): 3 s on 4 vCPUs (AMD EPYC).", "Together these used 30 vCPU-minutes."]}}